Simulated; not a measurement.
{"formula": "Sr4Pt3Ag", "space_group": "Pmm2", "property": "orbital make-up of the electronic states", "method": {"name": "r²SCAN, with Löwdin's projections of the states", "program": "our DFT code", "known_error": "In our tests on 61 crystals, our DFT code and VASP agreed within 0.05 eV on a centre and 1 point on a share nine times in ten, but another choice of orbitals often changes a share by 10 to 60% of itself, and typically moves a centre by 0.1 eV, or by 0.3 for an early metal's d and 0.7 for a metal's p."}, "notes": ["Our DFT code projects the states on free atoms' orbitals, made orthogonal by Löwdin's method, and our own script averages over energy, so counts and shares are approximate.", "A shell's centre is the mean energy of the middle 80% of its filled states, over all its element's atoms, and its marks are the means around their 10% and 90% points. Its count includes its share of the bonds, so a formally empty shell has one too.", "Energies are from the Fermi level, and states are counted down to −12 eV. A shell may have gaps between its marks, so its centre is a mean and needn't be a level. Weight in a distant band can pull a mark far out, and the centre too.", "Densities of states are of both spins, and are converged to about 5%, except beside narrow peaks and in dips. Those at the Fermi level are averaged over about 0.1 eV, so beside a steep edge they take in its tail.", "The empty d shell of Sr is projected on for the shares, and not for the counts.", "The d shell of Sr is wide enough to take in part of the neighbours' states, so its weight at the Fermi level can be too high.", "These states are calculated without spin–orbit coupling, which would split Pt 5d."], "caution": "Some of these results are doubtful; see the notes after them.", "structure": {"cell": {"a": 4.248, "b": 4.559, "c": 11.3}, "sites": [["Sr", "1a", 0, 0, 0], ["Sr", "1b", 0, 0.5, 0.2947], ["Sr", "1c", 0.5, 0, 0.5064], ["Sr", "1d", 0.5, 0.5, 0.7718], ["Pt", "1a", 0, 0, 0.719], ["Pt", "1b", 0, 0.5, 0.5691], ["Pt", "1c", 0.5, 0, 0.2165], ["Ag", "1d", 0.5, 0.5, 0.0757]], "relaxed_in": "r²SCAN", "starting_structure": "a calculated one from the Alexandria database"}, "values": {"filled_shells": {"Pt 5d": {"electrons_per_atom": 9.5, "centre_eV": -2.5, "lower_mark_eV": -3.5, "upper_mark_eV": -1.4}, "Ag 4d": {"electrons_per_atom": 9.9, "centre_eV": -5.26, "lower_mark_eV": -5.5, "upper_mark_eV": -4.4}}, "states_at_the_fermi_level_per_eV_per_atom": 0.27, "mean_states_per_eV_per_atom_in_ranges_from_the_fermi_level": {"−1.5 to 0 eV": 0.52, "−0.3 to 0 eV": 0.24, "0 to 0.3 eV": 0.34, "0 to 1.5 eV": 0.51}, "shares_at_the_fermi_level_percent": {"Sr 4d": 44, "Pt 5d": 12, "Ag 4d": 1, "the rest": 43}, "states_at_the_fermi_level_per_eV_per_atom_of_its_element": {"Sr 4d": 0.24, "Pt 5d": 0.087, "Ag 4d": 0.015}}, "ground_state": {"method": "r²SCAN", "program": "our DFT code", "energy_above_hull_meV_per_atom": 13, "magnetic_order": "none"}, "notes_on_the_results": {"notes": ["Within 1.5 eV of the Fermi level the density of states, per eV and atom and averaged over about 0.1 eV, is highest (1.26) at −1.30 eV. Within 1.5 eV of the Fermi level it is lowest (0.084) at −0.65 eV.", "The rest of the states lies in shells that aren't named, such as most elements' outer s, or in no orbital, as between the atoms. At the Fermi level it is so large that the named shells are a poor description. Most metals' empty p shells aren't projected on, so their neighbours' counts and shares take in part of that weight."]}, "run_times": {"this_property": ["Our DFT code, r²SCAN single point with density of states, 2 runs (8 atoms, 288 k-points, 1,440-point k-mesh for the density of states): 57 to 67 s each on 16 vCPUs (AMD EPYC).", "Of these, the runs added for the analysis of the shells (methods run: r²SCAN) used 15 vCPU-minutes.", "Of these, the runs added for the analysis of the Fermi level (methods run: r²SCAN) used 18 vCPU-minutes.", "A calculation may also rest on runs that weren't added for it."]}}